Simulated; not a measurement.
{"material": "amorphous Al₀.₉Hf₀.₁O₁.₅₅ on 4H-SiC", "family": "amorphous insulators on GaN and silicon carbide", "design": {"channel": "4H-SiC", "host": "Al", "guest": "Hf", "share": 0.1, "nitrogen": 0}, "what": "one cell of amorphous Al₀.₉Hf₀.₁O₁.₅₅", "formula": "Al42Hf5O73", "method": "Quenched from the melt with the learned potential PET-MAD, which also gave the vibrations, and relaxed with its cell in r²SCAN (our DFT code). The gap with vibrations is from one snapshot, so its difference from the gap at rest is noisy. A gap is at Γ. It passes over one filled level for every 20 anions, and up to as many empty ones that are spread over fewer than ten atoms. Our DFT code is version 0.2.0, and VASP is version 6.6.1, in our patched build r10. PET-MAD gives forces in two ways, as the gradient of its energy and by a quicker direct prediction, which needn't agree with it. This cell was quenched with the gradient, and the glasses in the method's own check against measurements with the direct forces. The optical permittivity is from r²SCAN in VASP.", "check_against_measurements": {"summary": "Barriers for holes were compared with 18 photoemission values from three groups, mostly of simple oxides on GaN. A change of insulator within one group's values was 0.63 eV off, against 1.03 eV for predicting no change, but among the metal oxides alone it was hardly better than predicting no change. Barriers for electrons failed the same check (1.6 eV off, no better than no change), and oxynitrides, the interface's own dipole and the other properties are unchecked.", "properties": {"barrier for holes": {"bar": "missed, with an error in a change of 0.63 eV, where 0.5 was allowed and predicting no change gives 1.03", "least_change_taken_as_resolved": "0.65 eV"}}, "failed": {"barrier for electrons": "an error in a change of 1.63 eV, against a bar of 0.50 and 1.60 for predicting no change"}}, "known_limit": "Against 12 measured cases on GaN and SiC, ten of this method's conduction edges were within about 0.8 eV, as often high as low. MgO's was about 3 eV too low, and that of an oxide of Al and Ti 1.5 eV too high. So a change in the barrier for electrons between insulators was no better than predicting none.", "caveats": ["By our own rule, a cell is partly crystallised if its cations' strongest Bragg peak is over half a perfect crystal's. Glassy ones have 0.15 to 0.4 of it, and some lie between.", "The hybrid's gaps of these glasses can miss those of real films by about 2 eV either way. Silica's is 9.9 eV against a measured 8.9 (Afanas'ev and Stesmans, 2000), and MgO's barriers on GaN are 2.3 eV for holes and 0.1 for electrons, against a measured 1.2 and 2.8 (Supardan and colleagues, 2019)."], "quench_ps": 14.1, "partly_crystallised": false, "density_g_cm3": 3.897, "optical_permittivity_zz": 2.902, "gap_ev": {"r2scan": 4.638, "hse06": 5.705, "dielectric_dependent_pbe0": 7.393, "dielectric_dependent_pbe0_with_vibrations": 7.092}, "cations": {"Al": {"anions_around": 4.69, "median_bond_angstrom": 1.824}, "Hf": {"anions_around": 6.2, "median_bond_angstrom": 2.069}}, "largest_force_left_ev_angstrom": 0.032, "structure_from_learned_potential": {"lattice_angstrom": [[11.139, 0.0, 0.0], [0.0, 11.139, 0.0], [0.0, 0.0, 11.139]], "sites_fractional": [["O", 0.5226, 0.4281, 0.6229], ["Al", 0.3504, 0.8832, 0.7806], ["O", 0.7113, 0.6153, 0.4895], ["O", 0.3385, 0.1981, 0.6774], ["Al", 0.866, 0.8608, 0.0856], ["O", 0.2548, 0.539, 0.9702], ["Al", 0.4788, 0.8531, 0.4991], ["O", 0.3016, 0.8726, 0.3938], ["O", 0.6824, 0.1386, 0.3193], ["Al", 0.8272, 0.9375, 0.8559], ["O", 0.1258, 0.7805, 0.5583], ["O", 0.8859, 0.6975, 0.633], ["O", 0.2454, 0.619, 0.448], ["Hf", 0.3979, 0.9621, 0.2273], ["O", 0.5418, 0.0151, 0.5989], ["O", 0.7271, 0.8133, 0.787], ["O", 0.0036, 0.9356, 0.132], ["O", 0.9542, 0.041, 0.843], ["Al", 0.8086, 0.3153, 0.6088], ["Al", 0.2206, 0.1593, 0.5703], ["O", 0.2333, 0.2651, 0.001], ["O", 0.8951, 0.5557, 0.841], ["O", 0.3314, 0.5723, 0.2355], ["O", 0.5383, 0.1789, 0.8003], ["O", 0.717, 0.3783, 0.4837], ["Al", 0.7154, 0.6952, 0.6295], ["Al", 0.615, 0.9177, 0.7147], ["O", 0.8987, 0.4537, 0.5786], ["Al", 0.2536, 0.1276, 0.0798], ["Al", 0.1443, 0.8503, 0.1416], ["O", 0.539, 0.4249, 0.1146], ["Al", 0.8229, 0.04, 0.603], ["O", 0.6738, 0.4044, 0.9154], ["Al", 0.5934, 0.6204, 0.3807], ["Al", 0.9804, 0.7134, 0.301], ["O", 0.7737, 0.9704, 0.0032], ["O", 0.2909, 0.1183, 0.4382], ["Al", 0.1674, 0.7601, 0.8741], ["O", 0.1254, 0.4125, 0.3013], ["Al", 0.8345, 0.9379, 0.3593], ["O", 0.1721, 0.7422, 0.0307], ["O", 0.3519, 0.786, 0.1872], ["O", 0.5225, 0.4749, 0.3737], ["Al", 0.6771, 0.2423, 0.8658], ["O", 0.7392, 0.0263, 0.7381], ["Al", 0.5639, 0.3673, 0.4821], ["O", 0.7727, 0.918, 0.2176], ["Al", 0.079, 0.0072, 0.7448], ["O", 0.3589, 0.8628, 0.6201], ["Al", 0.2718, 0.2066, 0.8435], ["Al", 0.9714, 0.8105, 0.5624], ["O", 0.9233, 0.8159, 0.4098], ["O", 0.4952, 0.9412, 0.8249], ["O", 0.8524, 0.1657, 0.1612], ["O", 0.9325, 0.0653, 0.3471], ["Al", 0.5674, 0.5129, 0.9926], ["Al", 0.9795, 0.2107, 0.8389], ["O", 0.3209, 0.5894, 0.6973], ["O", 0.4562, 0.6321, 0.0068], ["O", 0.5383, 0.213, 0.5071], ["O", 0.9506, 0.2793, 0.6961], ["O", 0.4825, 0.4839, 0.8409], ["Al", 0.9762, 0.4373, 0.2662], ["Al", 0.6168, 0.4534, 0.7551], ["O", 0.6883, 0.5946, 0.7489], ["O", 0.3451, 0.0945, 0.9337], ["O", 0.8912, 0.4743, 0.1308], ["Al", 0.3731, 0.5977, 0.8657], ["Hf", 0.3488, 0.4187, 0.6633], ["O", 0.1171, 0.1641, 0.1873], ["Al", 0.5022, 0.067, 0.9365], ["Al", 0.4931, 0.1561, 0.6516], ["Al", 0.8299, 0.1961, 0.3579], ["O", 0.5191, 0.993, 0.0977], ["O", 0.8888, 0.7954, 0.9338], ["O", 0.8231, 0.1788, 0.5276], ["O", 0.4727, 0.7186, 0.406], ["O", 0.6241, 0.1607, 0.9945], ["O", 0.0978, 0.6768, 0.762], ["O", 0.9328, 0.5693, 0.3508], ["Al", 0.2568, 0.4802, 0.3664], ["Al", 0.8179, 0.4965, 0.445], ["O", 0.1864, 0.9092, 0.8133], ["Al", 0.9832, 0.0833, 0.1939], ["Al", 0.1832, 0.4016, 0.9424], ["O", 0.7227, 0.6042, 0.0028], ["O", 0.9494, 0.9478, 0.6349], ["O", 0.3278, 0.7484, 0.8546], ["Hf", 0.6961, 0.072, 0.1352], ["O", 0.1123, 0.2558, 0.508], ["O", 0.8941, 0.7217, 0.1665], ["O", 0.0292, 0.3604, 0.9243], ["O", 0.1297, 0.1561, 0.7929], ["O", 0.5976, 0.8001, 0.6015], ["O", 0.742, 0.9709, 0.483], ["O", 0.8364, 0.2472, 0.9063], ["O", 0.1638, 0.0181, 0.6058], ["Al", 0.0375, 0.3642, 0.5908], ["Al", 0.3123, 0.7199, 0.3344], ["Al", 0.7882, 0.6056, 0.1499], ["Al", 0.1952, 0.6378, 0.607], ["O", 0.3425, 0.3568, 0.288], ["O", 0.2946, 0.3963, 0.5029], ["O", 0.5146, 0.9607, 0.375], ["O", 0.8869, 0.3429, 0.3487], ["O", 0.1018, 0.5045, 0.6281], ["O", 0.6806, 0.6109, 0.2551], ["O", 0.2494, 0.3629, 0.8025], ["Al", 0.6048, 0.0706, 0.4462], ["Al", 0.7841, 0.6815, 0.87], ["O", 0.2397, 0.9715, 0.1169], ["O", 0.702, 0.3193, 0.7201], ["Al", 0.3174, 0.6582, 0.0876], ["Al", 0.4504, 0.4519, 0.232], ["Al", 0.9778, 0.5837, 0.7076], ["Al", 0.2313, 0.8986, 0.53], ["Hf", 0.2253, 0.2303, 0.3208], ["Hf", 0.8595, 0.4215, 0.9577], ["O", 0.1281, 0.7518, 0.2682], ["O", 0.3483, 0.1396, 0.2091]]}, "structure_after_r2scan": {"lattice_angstrom": [[11.219, -0.134, -0.188], [-0.134, 11.255, 0.009], [-0.188, 0.009, 10.781]], "sites_fractional": [["O", 0.5223, 0.4309, 0.6139], ["Al", 0.3492, 0.8815, 0.7857], ["O", 0.6861, 0.6262, 0.5114], ["O", 0.3431, 0.2045, 0.6802], ["Al", 0.8713, 0.8577, 0.0919], ["O", 0.2551, 0.5382, 0.9672], ["Al", 0.471, 0.858, 0.4976], ["O", 0.3057, 0.8727, 0.392], ["O", 0.6881, 0.1324, 0.3152], ["Al", 0.8381, 0.9411, 0.8559], ["O", 0.1247, 0.7748, 0.5535], ["O", 0.878, 0.7005, 0.6407], ["O", 0.2472, 0.615, 0.4425], ["Hf", 0.4022, 0.9636, 0.2249], ["O", 0.549, 0.0253, 0.6012], ["O", 0.7285, 0.8172, 0.7894], ["O", 0.0087, 0.9325, 0.1453], ["O", 0.9648, 0.0529, 0.8472], ["Al", 0.8, 0.3216, 0.5933], ["Al", 0.212, 0.1502, 0.5885], ["O", 0.218, 0.2596, 0.9998], ["O", 0.8953, 0.5569, 0.8486], ["O", 0.3299, 0.5777, 0.226], ["O", 0.542, 0.1808, 0.798], ["O", 0.7165, 0.3868, 0.4549], ["Al", 0.7043, 0.7125, 0.647], ["Al", 0.6116, 0.9262, 0.7224], ["O", 0.8713, 0.472, 0.5893], ["Al", 0.2531, 0.1317, 0.0892], ["Al", 0.1497, 0.8492, 0.1394], ["O", 0.5501, 0.4366, 0.116], ["Al", 0.8202, 0.0372, 0.6077], ["O", 0.6807, 0.4068, 0.9152], ["Al", 0.5823, 0.6239, 0.3855], ["Al", 0.9885, 0.7083, 0.3079], ["O", 0.788, 0.9726, 0.0055], ["O", 0.299, 0.112, 0.4602], ["Al", 0.1618, 0.7518, 0.8647], ["O", 0.1216, 0.4194, 0.297], ["Al", 0.8357, 0.9266, 0.3669], ["O", 0.1662, 0.7391, 0.0257], ["O", 0.3455, 0.7906, 0.1774], ["O", 0.5091, 0.4823, 0.3683], ["Al", 0.6812, 0.2452, 0.8596], ["O", 0.7423, 0.0294, 0.7471], ["Al", 0.5637, 0.3705, 0.4696], ["O", 0.7739, 0.9084, 0.2194], ["Al", 0.0786, 0.0051, 0.7462], ["O", 0.3559, 0.8724, 0.622], ["Al", 0.2739, 0.2112, 0.8441], ["Al", 0.9723, 0.8061, 0.5732], ["O", 0.9258, 0.8081, 0.4139], ["O", 0.4928, 0.9447, 0.8324], ["O", 0.8658, 0.1667, 0.1815], ["O", 0.9348, 0.0536, 0.3658], ["Al", 0.5728, 0.5224, 0.9882], ["Al", 0.9817, 0.2188, 0.8212], ["O", 0.3138, 0.5784, 0.6899], ["O", 0.4572, 0.634, 0.0036], ["O", 0.5376, 0.2182, 0.4958], ["O", 0.9467, 0.2778, 0.6681], ["O", 0.4855, 0.4851, 0.8371], ["Al", 0.9713, 0.4309, 0.285], ["Al", 0.6195, 0.4576, 0.7515], ["O", 0.6845, 0.6018, 0.7619], ["O", 0.3511, 0.1076, 0.9395], ["O", 0.8819, 0.4615, 0.1446], ["Al", 0.3717, 0.5926, 0.8577], ["Hf", 0.3504, 0.4126, 0.6523], ["O", 0.1269, 0.1587, 0.2084], ["Al", 0.5051, 0.0769, 0.9372], ["Al", 0.4911, 0.1614, 0.6432], ["Al", 0.8386, 0.1859, 0.3585], ["O", 0.5264, 0.9972, 0.0972], ["O", 0.8979, 0.7995, 0.9348], ["O", 0.792, 0.1718, 0.5274], ["O", 0.4692, 0.7249, 0.3977], ["O", 0.6361, 0.1645, 0.996], ["O", 0.0939, 0.6599, 0.7513], ["O", 0.9331, 0.566, 0.3635], ["Al", 0.2575, 0.4825, 0.3506], ["Al", 0.7939, 0.531, 0.4483], ["O", 0.184, 0.9047, 0.8144], ["Al", 0.9935, 0.0777, 0.212], ["Al", 0.1833, 0.4008, 0.9395], ["O", 0.7206, 0.6136, 0.0136], ["O", 0.9424, 0.9407, 0.6496], ["O", 0.3221, 0.742, 0.8493], ["Hf", 0.703, 0.0663, 0.1349], ["O", 0.1241, 0.2478, 0.5031], ["O", 0.8965, 0.7152, 0.1707], ["O", 0.0302, 0.3629, 0.9084], ["O", 0.1369, 0.1601, 0.765], ["O", 0.5816, 0.8074, 0.6127], ["O", 0.7422, 0.9572, 0.4881], ["O", 0.8408, 0.2498, 0.894], ["O", 0.1495, 0.0071, 0.5982], ["Al", 0.0239, 0.3556, 0.5454], ["Al", 0.3065, 0.7212, 0.3286], ["Al", 0.7909, 0.5971, 0.1627], ["Al", 0.1844, 0.6267, 0.5986], ["O", 0.3329, 0.36, 0.2572], ["O", 0.3019, 0.386, 0.4809], ["O", 0.518, 0.9636, 0.3764], ["O", 0.9256, 0.3222, 0.3943], ["O", 0.0869, 0.4956, 0.5997], ["O", 0.7067, 0.5933, 0.2926], ["O", 0.2576, 0.365, 0.8029], ["Al", 0.614, 0.0744, 0.4495], ["Al", 0.7903, 0.6828, 0.8762], ["O", 0.239, 0.9749, 0.1114], ["O", 0.6984, 0.3257, 0.71], ["Al", 0.3157, 0.6622, 0.0766], ["Al", 0.444, 0.4569, 0.2175], ["Al", 0.9629, 0.5694, 0.6961], ["Al", 0.2278, 0.8975, 0.5258], ["Hf", 0.2418, 0.2312, 0.342], ["Hf", 0.8644, 0.4179, 0.9585], ["O", 0.1335, 0.7492, 0.2697], ["O", 0.3566, 0.1365, 0.2193]]}, "run_times": ["r²SCAN and HSE06 on the channel's crystal in our DFT code (8 atoms): 8 s on 16 vCPUs (Intel Xeon).", "melt and quench of the insulator on the channel with PET-MAD, 10 runs (292 atoms): 926 to 2,354 s each on 16 vCPUs (AMD EPYC, Intel Xeon).", "r²SCAN relaxation of the stack in our DFT code, 10 runs (388 atoms): 175 to 316 s each on 16 vCPUs (AMD EPYC, Intel Xeon).", "melt, quench and vibrations of the glass with PET-MAD, on its energy's gradient, 6 runs (120 atoms): 5,559 to 5,728 s each on 4 vCPUs (AMD EPYC).", "r²SCAN relaxation of the glass in our DFT code, 6 runs (120 atoms): 136 to 316 s each on 16 vCPUs (AMD EPYC, Intel Xeon).", "levels of the glass in our DFT code, once with HSE06 and twice with dielectric-dependent PBE0, 6 runs (120 atoms): 265 to 451 s each on 16 vCPUs (AMD EPYC, Intel Xeon)."]}